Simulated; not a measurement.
{"material": "GaN with Zn on 8.33% of the cation sites and Sn on 8.33% of the cation sites, stress-free", "series": ["GaN with 4 Zn on cation sites and 4 X on cation sites, in a cell of 48 formula units, stress-free: the element X changes", "GaN with 4 X on cation sites and 4 Sn on cation sites, in a cell of 48 formula units, stress-free: the element X changes", "GaN with n Zn on cation sites and n Sn on cation sites, in a cell of 48 formula units, stress-free: the number n changes"], "method": "Plane-wave PAW DFT in our DFT code, with static nuclei, in a neutral periodic cell of 48 formula units, Ga40Zn4Sn4N48. Structures were searched with the learned potential PET-MAD, which also proposed the steps, and relaxed on r²SCAN+rVV10's forces at the k-point (¼, ¼, ¼). Values in r²SCAN, PBEsol and LDA are each relaxed again in that functional, on its own lattice, and HSE06's are single points on the r²SCAN+rVV10 structures. Energies, gaps and charges are taken on four k-points that include Γ, after a search for lower electronic states, which also tries spin in the main method, and in the others if the gap is narrow. A gap is between the last filled and the first empty level there, a defect's included. The smooth cutoff is centred at 570 eV, or 510 eV in HSE06. The cell's size and c/a are free, and it keeps its hexagonal or cubic shape. The cations are in one fixed quasi-random arrangement. Coordinations are Hoppe's effective ones, with their weighted bond lengths. The layered structure is the wurtzite's own cell, relaxed with each column's mean buckling held at zero, so it needn't be a minimum. Rock salt and zinc blende have a quasi-random arrangement of their own. Two cells' levels are lined up by the mean electrostatic potential at their N atoms. There is no vibrational, surface or interface energy.", "known_errors": ["The checks against measurements give mean differences, for r²SCAN+rVV10 unless another method is named. Our marks were set beforehand. A value's is in brackets, and changes between compositions or stresses have to be within 50% of their size, with 80% going the right way.", "The lattice constant a, against AlScN and GaScN films: 0.8% off on 13 values (mark 1%); the changes are 31% off; 9 of 9 go the right way. This met our marks.", "The ratio c/a, against AlScN, AlBN, GaScN and ZnMgO films: 0.9% off on 20 values (mark 1.5%); the changes are 33% off; 12 of 12 go the right way. This met our marks.", "The HSE06 gap, against AlScN, AlBN, AlYN and ZnMgO films: 12% off on 13 values (mark 10%); the changes are 39% off; 7 of 8 go the right way. This missed our marks.", "The dopant's share past which rock salt is lower than wurtzite, against where it first appears in films: 33% off on 4 values (mark 25%). This missed our marks. It's 49% against 35 to 40% in AlScN, 37% against 58% in ZnMgO, and 19% against 30% in AlCrN.", "Other dopants weren't checked, nor the effects of vacancies or strain.", "VASP's r²SCAN+rVV10 differs by 1% on 7 energies (of 339 meV per formula unit on average).", "In undoped crystals, on 33 energies (of 350 meV per formula unit on average), the differences from the RPA are 3% for r²SCAN+rVV10, 5% for r²SCAN, 9% for PBEsol, 6% for LDA and 4% for HSE06.", "A doped cell's stress-free phases are searched twice, the second time harder. So a lower form may remain.", "Another quasi-random arrangement of the dopants changed 36 energies between phases by 5% on average, and 27 meV per formula unit at most."], "energy_over_the_wurtzite_phase_meV_per_formula_unit": {"layered hexagonal (held flat)": {"r²SCAN+rVV10": 422.9, "r²SCAN": 428.2, "PBEsol": 405.1, "LDA": 421.4, "HSE06": 424.0, "methods_agree_on_the_sign": "yes"}, "rock salt": {"r²SCAN+rVV10": 783.0, "r²SCAN": 838.6, "PBEsol": 761.4, "LDA": 779.3, "HSE06": 849.0, "methods_agree_on_the_sign": "yes"}, "zinc blende": {"r²SCAN+rVV10": -1.0, "r²SCAN": -0.6, "PBEsol": -2.7, "LDA": -4.1, "HSE06": 4.3, "methods_agree_on_the_sign": "no"}}, "lowest_of_these": {"r²SCAN+rVV10": "zinc blende or wurtzite (within 2 meV)", "r²SCAN": "zinc blende or wurtzite (within 2 meV)", "PBEsol": "zinc blende", "LDA": "zinc blende", "HSE06": "wurtzite"}, "changes": {"from": "GaN, stress-free", "the layered hexagonal (held flat) phase's energy over the wurtzite phase's, in meV per formula unit": {"r²SCAN+rVV10": -67.3, "r²SCAN": -67.2, "PBEsol": -63.0, "LDA": -65.6, "HSE06": -65.7, "methods_agree_on_the_sign": "yes"}, "the rock salt phase's energy over the wurtzite phase's, in meV per formula unit": {"r²SCAN+rVV10": -108.3, "r²SCAN": -108.5, "PBEsol": -99.1, "LDA": -101.3, "HSE06": -106.1, "methods_agree_on_the_sign": "yes"}, "the zinc blende phase's energy over the wurtzite phase's, in meV per formula unit": {"r²SCAN+rVV10": -14.7, "r²SCAN": -14.6, "PBEsol": -14.3, "LDA": -14.9, "HSE06": -14.6, "methods_agree_on_the_sign": "yes"}, "the wurtzite phase's gap, in eV": {"r²SCAN+rVV10": -0.95, "r²SCAN": -0.93, "PBEsol": -0.88, "LDA": -0.97, "HSE06": -0.95, "methods_agree_on_the_sign": "yes"}, "the wurtzite phase's last filled and first empty levels, in eV": {"HSE06": [0.38, -0.58]}}, "phases": {"wurtzite": {"search": "PET-MAD relaxed 51 starts, of which 51 kept this phase, and r²SCAN+rVV10 refined 2.", "r²SCAN+rVV10": {"a_A": 3.211, "c_A": 5.219, "c_over_a": 1.626, "mean_u": 0.3776, "least_and_most_buckling_of_a_column_A": [0.53, 0.68], "volume_per_cation_site_A3": 23.3, "by_element": {"Ga": {"coordination": 4.0, "bond_A": 1.947, "bader_charge_e": 1.66}, "Zn": {"coordination": 4.0, "bond_A": 2.027, "bader_charge_e": 1.12}, "Sn": {"coordination": 4.0, "bond_A": 2.049, "bader_charge_e": 2.04}, "N": {"coordination": 4.0, "bond_A": 1.961, "bader_charge_e": -1.65}}}, "r²SCAN": {"a_A": 3.218, "c_A": 5.231}, "PBEsol": {"a_A": 3.216, "c_A": 5.23}, "LDA": {"a_A": 3.185, "c_A": 5.184}, "gap_eV": {"r²SCAN+rVV10": 1.42, "r²SCAN": 1.43, "PBEsol": 1.01, "LDA": 1.16, "HSE06": 2.31}}, "layered hexagonal (held flat)": {"r²SCAN+rVV10": {"a_A": 3.334, "c_A": 4.752, "c_over_a": 1.425, "mean_u": 0.5, "least_and_most_buckling_of_a_column_A": [0.0, 0.0], "volume_per_cation_site_A3": 22.87, "by_element": {"Ga": {"coordination": 3.5, "bond_A": 1.94, "bader_charge_e": 1.7}, "Zn": {"coordination": 3.3, "bond_A": 1.998, "bader_charge_e": 1.14}, "Sn": {"coordination": 4.4, "bond_A": 2.072, "bader_charge_e": 2.16}, "N": {"coordination": 3.5, "bond_A": 1.954, "bader_charge_e": -1.69}}}, "r²SCAN": {"a_A": 3.335, "c_A": 4.796}, "PBEsol": {"a_A": 3.338, "c_A": 4.773}, "LDA": {"a_A": 3.309, "c_A": 4.723}, "gap_eV": {"r²SCAN+rVV10": 1.33, "r²SCAN": 1.29, "PBEsol": 0.88, "LDA": 1.11, "HSE06": 2.14}, "last_filled_and_first_empty_levels'_shifts_from_the_wurtzite_phase_eV": {"HSE06": [0.27, 0.11]}}, "rock salt": {"search": "PET-MAD relaxed 51 starts, of which 51 kept this phase, and r²SCAN+rVV10 refined 2.", "r²SCAN+rVV10": {"a_A": 4.255, "volume_per_cation_site_A3": 19.27, "by_element": {"Ga": {"coordination": 5.9, "bond_A": 2.113, "bader_charge_e": 1.75}, "Sn": {"coordination": 6.0, "bond_A": 2.155, "bader_charge_e": 2.25}, "Zn": {"coordination": 5.9, "bond_A": 2.196, "bader_charge_e": 1.22}, "N": {"coordination": 5.9, "bond_A": 2.123, "bader_charge_e": -1.75}}}, "r²SCAN": {"a_A": 4.265}, "PBEsol": {"a_A": 4.266}, "LDA": {"a_A": 4.228}, "gap_eV": {"r²SCAN+rVV10": 1.08, "r²SCAN": 1.08, "PBEsol": 0.51, "LDA": 0.51, "HSE06": 1.88}, "last_filled_and_first_empty_levels'_shifts_from_the_wurtzite_phase_eV": {"HSE06": [-0.07, -0.5]}}, "zinc blende": {"search": "PET-MAD relaxed 51 starts, of which 51 kept this phase, and r²SCAN+rVV10 refined 2.", "r²SCAN+rVV10": {"a_A": 4.533, "volume_per_cation_site_A3": 23.29, "by_element": {"Ga": {"coordination": 4.0, "bond_A": 1.947, "bader_charge_e": 1.65}, "Sn": {"coordination": 4.0, "bond_A": 2.05, "bader_charge_e": 2.01}, "Zn": {"coordination": 4.0, "bond_A": 2.022, "bader_charge_e": 1.1}, "N": {"coordination": 4.0, "bond_A": 1.961, "bader_charge_e": -1.64}}}, "r²SCAN": {"a_A": 4.544}, "PBEsol": {"a_A": 4.541}, "LDA": {"a_A": 4.499}, "gap_eV": {"r²SCAN+rVV10": 1.19, "r²SCAN": 1.2, "PBEsol": 0.8, "LDA": 0.97, "HSE06": 2.1}, "last_filled_and_first_empty_levels'_shifts_from_the_wurtzite_phase_eV": {"HSE06": [0.14, -0.07]}}}, "r²SCAN+rVV10_structure_of_the_wurtzite_phase": {"cell_A": [[9.632, 0.0, 0.0], [0.0, 11.123, 0.0], [0.0, 0.0, 10.438]], "fractional_positions": {"Ga": "0.9987 0.9993 0.9971; 0.1668 0.2473 0.9979; 0.0024 0.1624 0.2500; 0.1661 0.4103 0.2485; 0.0009 0.9990 0.5010; 0.1663 0.2441 0.5016; 0.0002 0.1656 0.7493; 0.1653 0.4134 0.7526; 0.0023 0.5013 0.9940; 0.1644 0.7532 0.9926; 0.0010 0.6709 0.2532; 0.1650 0.9233 0.2516; 0.9989 0.5015 0.5066; 0.1615 0.7579 0.5058; 0.0014 0.6681 0.7490; 0.1673 0.9188 0.7494; 0.3343 0.9999 0.9968; 0.5014 0.2481 0.9975; 0.3327 0.1660 0.2506; 0.4986 0.4071 0.2480; 0.5005 0.2426 0.5025; 0.3348 0.1646 0.7490; 0.3338 0.4973 0.9936; 0.4988 0.7540 0.9879; 0.5002 0.9271 0.2528; 0.5017 0.7593 0.5096; 0.4987 0.9194 0.7503; 0.8317 0.2461 0.9923; 0.6648 0.1606 0.2505; 0.6668 0.9988 0.5011; 0.8333 0.2445 0.5052; 0.6645 0.1656 0.7501; 0.8330 0.4162 0.7511; 0.6638 0.4991 0.9892; 0.8357 0.7531 0.9921; 0.8344 0.9229 0.2514; 0.6687 0.4986 0.5106; 0.8367 0.7533 0.5061; 0.6668 0.6680 0.7493; 0.8339 0.9183 0.7505", "Zn": "0.3326 0.0015 0.5022; 0.5020 0.4114 0.7544; 0.3322 0.6703 0.7557; 0.6669 0.9999 0.9982", "Sn": "0.3286 0.6689 0.2424; 0.3338 0.4968 0.5080; 0.8366 0.4120 0.2492; 0.6690 0.6724 0.2516", "N": "0.9996 0.0009 0.1860; 0.1647 0.2482 0.1866; 0.9986 0.1661 0.4373; 0.1574 0.4136 0.4356; 0.9995 0.0016 0.6872; 0.1658 0.2487 0.6883; 0.0003 0.1662 0.9371; 0.1656 0.4145 0.9402; 0.0077 0.5052 0.1855; 0.1565 0.7573 0.1842; 0.9991 0.6651 0.4391; 0.1603 0.9157 0.4346; 0.0004 0.4996 0.6913; 0.1603 0.7544 0.6884; 0.0004 0.6658 0.9371; 0.1656 0.9183 0.9385; 0.3320 0.0010 0.1871; 0.5014 0.2455 0.1878; 0.3325 0.1746 0.4342; 0.5097 0.4139 0.4355; 0.3320 0.9999 0.6940; 0.4999 0.2428 0.6853; 0.3330 0.1673 0.9389; 0.4989 0.4153 0.9477; 0.3329 0.4911 0.1898; 0.5003 0.7603 0.1817; 0.3334 0.6740 0.4417; 0.5056 0.9154 0.4362; 0.3278 0.4973 0.6990; 0.5054 0.7531 0.6909; 0.3311 0.6654 0.9541; 0.4948 0.9160 0.9357; 0.6682 0.9987 0.1930; 0.8338 0.2406 0.1838; 0.6689 0.1661 0.4378; 0.8339 0.4151 0.4461; 0.6686 0.9998 0.6877; 0.8338 0.2502 0.6901; 0.6661 0.1718 0.9348; 0.8349 0.4171 0.9415; 0.6606 0.4979 0.1838; 0.8419 0.7551 0.1842; 0.6674 0.6658 0.4476; 0.8343 0.9157 0.4388; 0.6726 0.5027 0.6918; 0.8346 0.7506 0.6903; 0.6676 0.6672 0.9402; 0.8394 0.9147 0.9350"}}, "run_times": ["one phase's search with PET-MAD, and its r²SCAN+rVV10 relaxations in our DFT code, 6 runs (96 atoms): 110 to 195 s each on 8 vCPUs (AMD EPYC, AMD EPYC 9755, Intel Xeon, Intel Xeon 6975P-C).", "one route's r²SCAN+rVV10 relaxations and elastic bands in our DFT code, with starts and steps from PET-MAD (96 atoms): 964 s on 8 vCPUs (AMD EPYC 9755).", "r²SCAN+rVV10 single points in our DFT code, with a search for lower electronic states and Bader charges (96 atoms): 798 s on 8 vCPUs (AMD EPYC 9755).", "the phases, bands and saddle relaxed again in r²SCAN, in our DFT code, with steps from PET-MAD (96 atoms): 765 s on 8 vCPUs (AMD EPYC 9755).", "r²SCAN single points in our DFT code, with a search for lower electronic states (96 atoms): 147 s on 8 vCPUs (AMD EPYC 9755).", "the phases, bands and saddle relaxed again in PBEsol, in our DFT code, with steps from PET-MAD (96 atoms): 462 s on 8 vCPUs (AMD EPYC 9755).", "PBEsol single points in our DFT code, with a search for lower electronic states (96 atoms): 203 s on 8 vCPUs (AMD EPYC 9755).", "the phases, bands and saddle relaxed again in LDA, in our DFT code, with steps from PET-MAD (96 atoms): 461 s on 8 vCPUs (AMD EPYC 9755).", "LDA single points in our DFT code, with a search for lower electronic states (96 atoms): 240 s on 8 vCPUs (AMD EPYC 9755).", "HSE06 single points in our DFT code, with a search for lower electronic states (96 atoms): 126 s on one H100."]}